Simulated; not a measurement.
{"formula": "Sm(IO3)3", "space_group": "P2_1/c", "property": "point defect", "of": {"defect": "O vacancy", "site": ["O", "4e", 0.233, 0.2086, 0.8256]}, "method": {"name": "r²SCAN supercell at one k-point, searched from several starting structures in PBEsol, corrected for its size, and set against HSE06's band edges", "program": "VASP 6.6.1, with our DFT code for the band edges and the permittivity, and pydefect 0.10.1 for the correction", "known_error": "Seven anion vacancies' levels were 0.6 eV from measured ones on average; formation energies were 0.5 eV off for Schottky and Frenkel pairs, nearly all in halides, and a like calculation of neutral oxygen vacancies was 0.8 eV off."}, "notes": ["Charges from +2 to 0 were calculated, in a supercell of 104 atoms whose images lie 11.2 Å apart. There, at one mean-value k-point, away from Γ, VASP relaxed seven defect structures with PBEsol, and then, with r²SCAN, the best at each charge that the defect held. A relaxation stops, often at its first step in the second functional, once it is predicted to gain under 4 meV more in the first or 8 meV in the second, and that gain is counted. One that runs out of steps may have up to 50 meV left. The size correction (after Kumagai and Oba) uses a static permittivity of 7.9 to 9.7 by axis. Of three sites it is on the one that is lowest at a charge of +2, by 0.12 and 0.21 eV in PBEsol. Its other charges were started only there, and on another site its levels may differ. Of the nine sites that O has, only three were calculated.", "The remaining notes are on the crystal's structure and ground state.", "Sm is calculated as trivalent, with its 4f electrons held in the core, so their moment and levels are left out. Its PAW file is pslibrary's, regenerated with an added f projector that was set by agreement with VASP.", "Sm's empty 4f level may really lie below the conduction band, and narrow the gap.", "The gap in r²SCAN is usually too narrow, unless a real 4f level lies inside it.", "The ground state's values with spin–orbit coupling are our DFT code's without it, plus the changes that VASP finds in r²SCAN, since our DFT code can't add it with our PAW files that hold 4f electrons in the core."], "caution": "Some of these results are doubtful; see the notes after them.", "values": {"host_band_gap_eV": 4.99, "stable_charges": [2, 1, 0], "further_charges_may_be_stable": true, "transition_levels": [{"charges": "+2/+1", "above_valence_band_eV": 1.69, "below_conduction_band_eV": 3.3}, {"charges": "+1/0", "above_valence_band_eV": 2.08, "below_conduction_band_eV": 2.91}], "formation_energy_with_fermi_level_at_valence_band_top_eV": {"+2": -2.09, "+1": -0.4, "0": 1.68}, "formation_energy_with_fermi_level_in_mid_gap_eV": 1.68, "growth_for_these_energies": {"chemical_potentials_from_elements_at_0_K_eV": {"O": -0.05}, "in_equilibrium_with": ["I₂ gas at 1000 K and 1 bar", "solid Sm₃IO₈ (structure by analogy)"]}, "unpaired_electrons": {"+2": 0, "+1": 1, "0": 0}, "capture_of_a_carrier": {"charge_before": 1, "captures": "electron", "zero_phonon_line_eV": 2.91, "relaxation_energy_eV": 0.97, "mean_phonon_energy_meV": 54, "huang_rhys_factor": null, "classical_barrier_to_nonradiative_capture_eV": 0.98, "emission_peak_if_radiative_eV": 1.94, "emission_width_at_300_K_eV": 0.61}}, "structure": {"cell": {"a": 7.205, "b": 8.596, "c": 13.499, "beta": 99.6}, "sites": [["Sm", "4e", 0.1736, 0.2433, 0.1444], ["I", "4e", 0.1692, 0.7061, 0.112], ["I", "4e", 0.2681, 0.0223, 0.8904], ["I", "4e", 0.3282, 0.544, 0.8578], ["O", "4e", 0.0224, 0.5232, 0.3873], ["O", "4e", 0.0283, 0.1691, 0.4864], ["O", "4e", 0.1478, 0.6919, 0.825], ["O", "4e", 0.1586, 0.5274, 0.1824], ["O", "4e", 0.233, 0.2086, 0.8256], ["O", "4e", 0.3207, 0.0792, 0.0205], ["O", "4e", 0.338, 0.0285, 0.2327], ["O", "4e", 0.3627, 0.6641, 0.0466], ["O", "4e", 0.4745, 0.1727, 0.6354]], "relaxed_in": "r²SCAN", "starting_structure": "a calculated one from the Materials Project"}, "ground_state": {"method": "r²SCAN", "program": "our DFT code", "energy_above_hull_meV_per_atom": 6, "magnetic_order_without_4f_moments": "none"}, "notes_on_the_results": {"notes": ["Aligned by the mean electrostatic potential, HSE06's valence-band top lies 0.60 eV below r²SCAN's, and its conduction-band bottom 0.37 eV above r²SCAN's, whose gap is 4.03 eV with the supercell's settings. These values leave out spin–orbit coupling, which narrows the ground state's gap by 0.04 eV. The 4f electrons of Sm are held in the core, so any band edge, level or trapping that they would bring is left out. Unless it is said below, a deep level stays put while those edges move, so its depth changes by that edge's shift.", "At a charge of +2, one I atom nearby moves 1.0 Å away from the site, and then has 3 O at 1.78 to 1.94 Å, while one other I atom moves 0.5 Å. At a charge of +1, with one unpaired electron and 91% of the atoms' spin on one I and two O, one O atom nearby moves 1.0 Å, to lie between two empty sites, and then has 1 I at 1.81 Å and 1 Sm at 2.33 Å, while one other O atom moves 0.6 Å. At a charge of 0, its nearest I (at first 1.82 Å away) moves about 0.3 Å outwards.", "By these energies the crystal can't form from I₂ and O₂ at 1000 K and 1 bar (−1.06 eV for I and −1.10 eV for O), so the growth that needs the least of those gases is taken, whether or not it is the best. The competing phases have Sm only as trivalent, so a real phase with another valence could raise the defect's least cost.", "At a charge of +1 the defect can capture an electron from the conduction-band bottom, which frees 2.91 eV. The atoms then move, by 6.3 amu^½ Å in mass-weighted distance, and give 0.97 eV to phonons, so the emission peaks at 1.94 eV. Of that relaxation, 0.24 eV is the correction for the cell's size, mostly for the ions' polarisation beyond it. The motion and its forces are only those within the cell. By the forces that set off that motion, the phonons' mean energy is 54 meV, and so the Huang–Rhys factor is 18. That makes the band 0.54 eV wide at half its height in the cold, and 0.61 eV at 300 K. The two states' parabolas cross 0.98 eV up, which is the classical barrier to capture without light. Any error in HSE06's gap passes into these energies. Stiff modes rule the phonons' mean energy, and far softer ones the atoms' motion, so that Huang–Rhys factor can't be trusted. The electron is taken from its band's edge, though by this method it first traps itself in this crystal, by 1.34 eV, which would lower the zero-phonon line by as much. In our tests in GaN, this method's emission peaks were 0.15 to 0.9 eV too low.", "No run was made at a negative charge, since the search stops where PBEsol shows no level of the defect's own for more electrons, so such a state isn't ruled out.", "With the Fermi level less than 1.05 eV above the valence-band top its energy is below zero, so it would form until it had pushed the Fermi level back.", "Only the nearest neighbours are listed, so longer bonds may be left out. HSE06 often makes so wide a gap too narrow, by a few tenths of an eV or, in the widest, by over 2 eV, so levels may lie further from one edge or both than is given, and one just inside the true gap may be missed. The edges' error also passes into the formation energies of charged states, and of those with a shallow or localised carrier.", "The remaining notes are on the crystal's structure and ground state.", "The crystal lies 6 meV per atom above another structure of this formula, one built by analogy with a form of PrI₃O₉, in space group P2_1/c too but with its atoms arranged differently."]}, "run_times": {"this_property": ["Our DFT code, r²SCAN single point (52 atoms, 18 k-points): 10 s on 16 vCPUs (AMD EPYC).", "Our DFT code, HSE06 single point with band energies (52 atoms, 8 k-points, bands at 1 k-point): 6.9 min on 32 vCPUs (Intel Xeon).", "Our DFT code, r²SCAN single point with band energies (52 atoms, 24 k-points, bands at 4 k-points): 12 s on 16 vCPUs (AMD EPYC).", "Our DFT code, r²SCAN DFPT Γ-point phonons, permittivity and Born charges with their ground state (52 atoms, 18 k-points): 83 min on 16 vCPUs (AMD EPYC).", "pydefect, finite-size charge corrections, 9 runs: 1 to 3 s each on 4 vCPUs (AMD EPYC), summing to 18 s.", "Its runs, timed or not, include those on the perfect crystal, and any on an element, but not those behind its hull of competing phases."]}}